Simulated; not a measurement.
{"formula": "LiPdInF6", "space_group": "P4_2nm", "property": "refractive index and optical absorption", "method": {"name": "r²SCAN by independent particles, moved to HSE06's gap, without excitons, local fields, phonons or spin–orbit coupling", "program": "dft", "known_error": "We have no test on magnets, and in our tests on 54 other crystals with direct gaps over 1.2 eV, it missed the refractive index measured below the gap by 3% on average."}, "notes": ["In a magnet one shift for all transitions is crude, and those within an ion's own shell, which colour many such crystals, are missing.", "Spin–orbit coupling, which is left out, may change the gap and this spectrum.", "The onsets share the error of HSE06's gap. In our one test on a magnet of a 4d or 5d metal HSE06's gap was about 2 eV wider than the measured one, and in 44 magnetic insulators of 3d metals it missed by 0.7 eV on average.", "The remaining notes are on the crystal's structure and ground state.", "r²SCAN can choose the wrong magnetic order, or give one to a crystal that really has none."], "caution": "The crystal's structure or ground state is in some doubt; see the notes after the results.", "values": {"refractive_index_at_long_wavelengths": 1.56, "electronic_permittivity": 2.42, "refractive_index_at_589_nm": 1.57, "refractive_index_at_589_nm_by_polarisation": {"across c": 1.56, "along c": 1.59}, "birefringence_at_long_wavelengths": 0.029, "birefringence_at_589_nm": 0.028, "abbe_number": 43, "onset_of_direct_absorption_at_1_per_μm_eV": 4.23, "onset_above_band_gap_eV": 0.04, "onset_of_direct_absorption_at_10_per_μm_eV": 4.35, "direct_absorption_at_589_nm_per_μm": 0, "efficiency_of_an_ideal_solar_cell_0.5_μm_thick_by_direct_absorption_percent": 0.0}, "structure": {"cell": {"a": 4.871, "c": 9.729}, "sites": [["Li", "2a", 0, 0, 0], ["Pd", "2a", 0, 0, 0.3317], ["In", "2a", 0, 0, 0.6656], ["F", "4c", 0.1874, 0.1874, 0.8337], ["F", "4c", 0.1977, 0.1977, 0.1574], ["F", "4c", 0.2024, 0.2024, 0.5057]], "relaxed_in": "r²SCAN", "starting_structure": "a calculated one from the Alexandria database"}, "ground_state": {"method": "r²SCAN", "program": "dft", "energy_above_hull_meV_per_atom": 22, "magnetic_order": "antiferromagnetic"}, "notes_on_the_results": {"notes": ["Every transition is moved up by 1.80 eV, which makes the least direct gap 4.21 eV, as in HSE06. The band gap in HSE06 is 4.19 eV, and without phonons nothing is absorbed between the two.", "The transition across r²SCAN's least direct gap is forbidden or nearly so: its Kane energy 2|p|²/m is under 0.01 eV. No transition at that point up to 3.0 eV higher has a mean Kane energy of 1 eV.", "Some polarisation reaches 1 per μm at 4.22 eV, and each has done so by 4.63 eV. But they don't all reach it at once until 6.21 eV. By axis, it is first reached at 4.23 eV across c and 4.63 eV along c.", "Up to 11 eV, the mean ε₂, smoothed by 0.1 eV, has peaks of 0.87 at 4.4 eV, 2.6 at 7.5 eV and 1.0 at 9.9 eV.", "The remaining notes are on the crystal's structure and ground state.", "Without a U, the gap in r²SCAN of a compound with moments on an open d shell can be several times too narrow."]}, "run_times": {"this_property": ["HSE06 single point with band energies (36 atoms, 45 k-points, bands at 9 k-points, spin-polarised): 2.2 min on 32 vCPUs (Intel Xeon).", "r²SCAN single point with independent-particle optics (36 atoms, 96 k-points, 274 bands, k·p interpolation between the k-points, spin-polarised): 4.7 min on 16 vCPUs (Intel Xeon).", "r²SCAN single point with independent-particle optics (36 atoms, 96 k-points, 1 k-point for the optics, 70 empty bands, spin-polarised): 98 s on 16 vCPUs (Intel Xeon).", "Together these used 2.8 vCPU-hours."]}}